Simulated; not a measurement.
{"defect": "a dangling bond on N, backed by two Si", "passivant": "S in place of the N", "place": "0.2 Å into the Si₀.₇₅Ge₀.₂₅ from interface 2, strained Si₀.₇₅Ge₀.₂₅(110) under nitrided SiO₂", "stack": "nitrided SiO₂ on strained Si₀.₇₅Ge₀.₂₅(110)", "series": ["one dangling bond's passivants (at H131, a dangling bond on N, backed by two Si) in a stack of nitrided SiO₂ on strained Si₀.₇₅Ge₀.₂₅(110), by the passivant", "S in place of the X (X is the site's own atom), at the dangling bond that H131 leaves in a stack of nitrided SiO₂ on Si(110), and in stacks of the same bonding, by the channel's share of Ge"], "model": "The clean cell has 235 atoms and is 10.9 × 11.5 Å in the plane. It repeats 19 Å of Si₀.₇₅Ge₀.₂₅ and 13 Å of amorphous SiO₂, with no vacuum. In the plane the Si₀.₇₅Ge₀.₂₅ has r²SCAN's lattice constant of Si (a = 5.444 Å). The alloy has its share of Ge in each plane, at random, but its atoms that bond to the film's anions are all Si, and so are those that bear H. Its band edges are those of a 16-atom cell, which in r²SCAN lay within 0.06 eV (about 10% of the gap) of the mean of six random 64-atom ones. The film is one small, fully bonded network of about 2.3 g/cm³, which stands in for the glass. It has five N atoms near interface 1 and three near interface 2, but its band edges and permittivity are taken as the pure oxide's. The channel's atoms with one, two and three bonds to O or N number 11, 0 and 0 at interface 1, and 10, 0 and 1 at interface 2. The cell has the bonds of a model of nitrided SiO₂ on Si(110). That is one of 48 networks that were annealed by switching bonds under a model of springs, with four H atoms on chosen sorts of site. The learned potential PET-MAD relaxed the lowest, and r²SCAN chose among eight for a low energy, a clean gap, a small field in the channel and a usual density. The cell was aged until 47 anneals and pushes with PET-MAD proposed nothing that r²SCAN put 0.01 eV lower. r²SCAN then relaxed its atoms and its period. A real interface has many local structures, and this is only one.", "method": "Plane-wave PAW DFT in our DFT code, with waves that fade out about a cutoff of 510 eV and end at 561, the one k-point (¼, ¼, ¼) and 0.01 eV of Gaussian smearing. The meta-GGA r²SCAN and the screened hybrid HSE06 each relaxed all the atoms, at a fixed lattice. The learned potential PET-MAD, which knows no charge, relaxed 21 starts of the bare defect and 15 with the passivant, and proposed their forms. Rough neutral single points, and then the relaxed states' orbitals, suggested which charges could be stable with the Fermi level between about -1.6 and 2.5 eV on HSE06's scale below. No charge past ±4 was tried, nor past ±2 in a cell that differs from the clean one only by an O atom or an added H. r²SCAN relaxed the likeliest forms, and any that were built by rule, with the charge +4, +1, 0 or −1 when bare and 0 or −2 with the passivant. HSE06 relaxed the lowest of them, and further starts. Each charge's lowest state was then solved again with a free spin and a search for lower electronic states. A charge counts only if it stays at the defect, and its periodic images are removed by this study's own solution of Komsa and Pasquarello's model for layered dielectrics. The single points are only of the charges that HSE06 holds. So small a cell can't show a shallow level. A layer's band edges are calculated apart, in the same functional on a k-mesh, and lined up by the potential at its inner atoms. They are the bulk material's, and lack a thin layer's confinement, though a monolayer's are those of the lone sheet. A crystal's have r²SCAN's shift from spin–orbit coupling, which nothing else has, and a glass's lie in the tails of its bands. No energy has vibrations or temperature.", "known_errors": "Against 10 measured activation energies of H₂'s reaction with dangling bonds and of the H's loss, with zero-point terms, HSE06 was 0.35 eV off on average (16% of their size). That missed our marks, but beat predicting no change between like cases. The others' mean misses were: HISS 0.36 eV (17%), r²SCAN 0.39 eV (18%). At the Si and Ge of a channel, its barriers counted from H₂ in the gas were on average 0.33 eV too low (21%), and its energies to free an H atom 0.48 eV too high (18%). Some of the measured barriers count from H₂ dissolved in the oxide, which could move that first error by 0.1 eV (6%) either way. Those are all in Si, SiGe, SiC or SiO₂, and no other material's, passivant's or step's energy was checked. r²SCAN's anharmonic X–H stretches were on average 2.6% from 12 measured ones, some of them on free surfaces. That failed our check, as it did no better between like cases than predicting no change. Against 10 measured levels of dangling bonds at Si and SiC under SiO₂, HSE06 was 0.58 eV off on average (28% of the gap). That failed our check, as it did no better between like cases than predicting no change. On Si its +1/0 levels were on average 0.31 eV too low (28%), and its 0/−1 levels 0.13 eV too high (12%). On SiC those of a C adatom over a second-layer C, which may not be the measured centre, were 2.01 eV too high (62%). Against 46 measured levels of main-group defects in bulk crystals, placed in the middle of such stacks' channels, HSE06 gave a value for 43, and was 0.13 eV off on average (7% of the gap). That missed our marks, but beat predicting no change between like cases. Against 24 measured levels of transition metals placed likewise, HSE06 was 0.18 eV off on average (13% of the gap). That passed our check. Against 9 measured levels in insulators, which are less surely assigned, HSE06 gave a value for 7, and was 0.54 eV off on average (8% of the insulator's calculated gap), mostly too low. That missed our marks, but beat predicting no change between like cases. Against 36 measured valence offsets at insulators, HSE06 was 0.73 eV off on average (36% of their size), mostly too low. That missed our marks, but beat predicting no change between like cases. HSE06's isotropic hyperfine couplings were a median of 22% from 9 measured ones. That missed our marks, but beat predicting no change between like cases. A 4×4 k-mesh moved r²SCAN's formation energies of seven defects by up to 0.03 eV (about 1%) in a stack on Si that is 12 Å wide, and a Si vacancy's by 0.18 eV (about 5%) in one of 11 Å. The search for forms had one round unless the method says two, and it can miss a lower one, above all in a glass. After one round, a harder search put some charge over 0.1 eV lower in r²SCAN in 18 of 70 random defects, by 0.55 eV on average (19% of those formation energies) and up to 1.3. After two, a third round did so in 8 of 50 others, by 0.47 eV on average (23% of those formation energies) and up to 1.0. A state with fewer than two unpaired electrons had our DFT code's light search for lower electronic states, and its standard one lowered none of 180 such states. In 139 defects, VASP's r²SCAN levels on the same structures differed by 0.02 eV on average (0.8% of the first layer's HSE06 gap). In 73 cases drawn at random, a wider search from another seed found a passivated form over 0.1 eV lower in r²SCAN for 21, by up to 3.44 eV (74% of its binding energy). In 69 cases, VASP's r²SCAN binding energy on the same structures differed by 0.03 eV on average (0.5%).", "notes": ["Where a charge has rebonded, that goes into its binding and reaction energies too.", "Bare: In HSE06's charge +1 and 0 every held start rebonded, so that the defect left the site at which it was made, or spread into the glass. A level to a charge that stayed includes that rearrangement, which needn't be undone when the carrier returns.", "Bare: At a level outside the gap of Si₀.₇₅Ge₀.₂₅, one of the two charges would in time give its carrier to those bands. It stays at the defect here, since this thin cell's gap is wider or its own atoms hold it.", "With the passivant: Other charges were tried only in r²SCAN, which gave none that HSE06 took up. This cell can't show a shallow level.", "With the passivant: The defect may have further levels in its own layer's wider gap, since a charge whose orbital lies in the bands of Si₀.₇₅Ge₀.₂₅ can't be kept on it here."], "conventions": "Edges, levels and orbitals count from each functional's own valence edge of Si₀.₇₅Ge₀.₂₅, where that layer comes nearest to the bare defect. A built-in field makes that edge vary with depth, which moves any energy that changes the charge. A binding energy is what it takes to remove the passivant, and a reaction energy is negative where passivation gives energy off. A solid element has its r²SCAN structure, a dense k-mesh, and no spin unless it's Cr, Mn, Fe, Co or Ni. An energy at an edge or at mid-gap has the Fermi level there in Si₀.₇₅Ge₀.₂₅, and each defect in its lowest held charge. Atoms keep their numbers in the clean stack, added ones follow those, and z runs across the layers. Each near atom is at its periodic image nearest the defect, so a bond may cross the cell's edge. An IAO charge is an atom's charge in our DFT code's intrinsic atomic orbitals.", "band_edges_eV": {"HSE06": {"Si₀.₇₅Ge₀.₂₅": {"valence": 0.0, "conduction": 0.9}, "amorphous SiO₂": {"valence": -3.9, "conduction": 3.57}}, "HISS": {"Si₀.₇₅Ge₀.₂₅": {"valence": 0.0, "conduction": 1.16}, "amorphous SiO₂": {"valence": -4.42, "conduction": 4.12}}, "TASK": {"Si₀.₇₅Ge₀.₂₅": {"valence": 0.0, "conduction": 0.82}, "amorphous SiO₂": {"valence": -3.68, "conduction": 4.81}}, "r²SCAN": {"Si₀.₇₅Ge₀.₂₅": {"valence": 0.0, "conduction": 0.55}, "amorphous SiO₂": {"valence": -3.3, "conduction": 3.06}}, "G₀W₀ from HSE06, in the bulk crystal, on HSE06's scale, with no like correction to the defect's levels": {"known_error": "G₀W₀'s edges aren't shown to be better than the hybrids'. It has no vertex terms or vibrations, its gap of Si is 1.41 eV, or 26% over the 1.12 measured at room temperature, and a start from r²SCAN made seven crystals' gaps 6 to 15% narrower.", "Si₀.₇₅Ge₀.₂₅": {"valence": -0.55, "conduction": 0.61}}}, "reaction_energy_at_mid-gap_eV": {"exchanging atoms with orthorhombic S₈ and N₂ molecules": {"HSE06": 0.05, "HISS": 0.03, "r²SCAN": 0.24}}, "effect on the gap of Si₀.₇₅Ge₀.₂₅": {"bare, it has a deep level in the gap, with a charge that has rebonded; with the passivant, it is neutral across the gap": ["HSE06", "HISS", "r²SCAN"]}, "lowest_held_charges_as_the_Fermi_level_rises_through_that_gap": {"bare": {"HSE06": ["+1", "0"], "HISS": ["+1", "0"], "TASK": ["+1", "0"], "r²SCAN": ["+1", "0"]}, "passivated": {"HSE06": ["0"], "HISS": ["0"], "r²SCAN": ["0"]}}, "charge_transition_levels_eV": {"bare": {"+1/0": {"HSE06": 0.35, "HISS": 0.42, "TASK": 0.18, "r²SCAN": 0.13}, "0/−1": {"HSE06": 1.11, "HISS": 1.38, "TASK": 0.86, "r²SCAN": 0.86}}, "passivated": "No deep level was found."}, "agreement_of_the_functionals": {"all_give_the_reaction_with_the_elements_one_sign": true, "all_give_one_effect_on_the_gap": true}, "bare_at_mid-gap_in_HSE06": [{"charge": "0", "net_spin_moment_mu_B": 1, "atoms": [{"atom": "N130", "bonds_angstrom": {"Si3": 1.723, "Si160": 1.729, "Si1": 1.754}, "bond_angles_degrees": [117.3, 119.1, 119.7], "iao_charge": -1.07, "iao_charge_in_the_clean_stack": -1.04}, {"atom": "Si3", "bonds_angstrom": {"N130": 1.723, "Si4": 2.29, "Si14": 2.315}, "bond_angles_degrees": [112.1, 112.6, 123.1], "iao_charge": 0.36, "iao_charge_in_the_clean_stack": 0.4}, {"atom": "Si1", "bonds_angstrom": {"O199": 1.619, "N130": 1.754, "Si7": 2.3, "Si23": 2.386}, "bond_angles_degrees": [92.4, 101.0, 109.2, 110.3, 117.7, 126.0], "iao_charge": 0.92, "iao_charge_in_the_clean_stack": 0.51}], "new_bonds_angstrom": {"Si1–N130": 1.75}, "broken_bonds_angstrom": {"Si1–Si3": 3.0}, "largest_move_of_a_host_atom_angstrom": {"within 5 Å": 1.25, "beyond": 0.32}, "hirshfeld_spins": {"Si3": 0.5}, "hyperfine_couplings_MHz": [{"atom": "Si3", "isotope": "Si-29", "isotropic": -308.1, "principal_values": [-438.5, -244.4, -241.4]}, {"atom": "Si13", "isotope": "Si-29", "isotropic": -58.3, "principal_values": [-71.5, -52.1, -51.4]}, {"atom": "Si14", "isotope": "Si-29", "isotropic": -28.1, "principal_values": [-31.8, -27.8, -24.7]}, {"atom": "Ge29", "isotope": "Ge-73", "isotropic": -20.2, "principal_values": [-24.6, -18.3, -17.7]}], "localised_orbitals": [{"eV": -0.03, "spin": "up", "filling": 1.0, "share_on_the_near_atoms": 0.58, "largest_shares": {"Si3": 0.34, "Si14": 0.06}}], "included_correction_for_periodic_images_eV": 0.0}], "passivated_in_HSE06": [{"charge": "0", "net_spin_moment_mu_B": 0, "atoms": [{"atom": "S236", "bonds_angstrom": {"Si160": 2.084, "Si3": 2.11}, "bond_angles_degrees": [109.8], "iao_charge": -0.39}], "new_bonds_angstrom": {"Si3–S236": 2.11, "Si160–S236": 2.08}, "largest_move_of_a_host_atom_angstrom": {"within 5 Å": 1.01, "beyond": 0.94}, "included_correction_for_periodic_images_eV": 0.0, "near_atoms_angstrom": {"S236": [0.0, 0.0, 0.0], "Si160": [0.7, 1.92, -0.38], "Si3": [-1.31, 0.03, 1.65], "O180": [0.86, 1.79, -1.97], "O232": [0.23, -2.14, -1.89], "O224": [2.16, 2.19, 0.21], "O194": [2.17, -2.23, -0.09], "N129": [-0.24, 3.34, -0.28], "Si14": [0.18, -0.08, 3.44], "Si146": [1.19, -3.1, -1.02], "Si4": [-2.36, -2.07, 1.52], "Si1": [-2.62, 1.96, 1.47], "Si156": [1.76, 1.05, -3.06], "O221": [-2.1, -1.37, -2.88], "O214": [3.04, 0.48, -2.27], "Si6": [2.92, -2.07, 1.38], "O195": [0.91, -0.11, -3.77]}}], "charges_tried_and_not_held_with_the_passivant": {"r²SCAN": {"−2": "an electron lay in the stack's own empty states, wholly or in part"}}, "run_times": ["r²SCAN relaxation in our DFT code, 12 runs (234 to 235 atoms): 61 to 773 s each on 16 vCPUs (AMD EPYC, Intel Xeon).", "search of the defect's forms with the learned potential PET-MAD, 2 runs (234 atoms): 197 to 266 s each on 16 vCPUs (Intel Xeon).", "r²SCAN single point with a search for lower states in our DFT code, 4 runs (234 to 235 atoms): 116 to 326 s each on 16 vCPUs (AMD EPYC, Intel Xeon).", "r²SCAN rough single points on the proposed forms in our DFT code, 4 runs (234 atoms): 54 to 127 s each on 16 vCPUs (AMD EPYC, Intel Xeon).", "HSE06 relaxation in our DFT code, 4 runs (234 to 235 atoms): 268 to 704 s each on 16 vCPUs (AMD EPYC, Intel Xeon).", "HSE06 single point with a search for lower states in our DFT code, 4 runs (234 to 235 atoms): 30 to 37 s each on one H200.", "HISS single point with a search for lower states in our DFT code, 4 runs (234 to 235 atoms): 46 to 57 s each on one H200.", "TASK single point with a search for lower states in our DFT code, 4 runs (234 to 235 atoms): 108 to 221 s each on 16 vCPUs (AMD EPYC, Intel Xeon).", "r²SCAN relaxation in our DFT code, 5 runs (234 to 235 atoms): 12 to 17 s each on one H100.", "r²SCAN single point with a search for lower states in our DFT code (234 atoms): 12 s on one H100.", "HSE06 relaxation in our DFT code (234 atoms): 16 s on one H100.", "HSE06 single point with a search for lower states in our DFT code (234 atoms): 34 s on one H100.", "HISS single point with a search for lower states in our DFT code (234 atoms): 50 s on one H100."]}